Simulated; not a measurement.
{"formula": "NaBa4Sb3O12", "space_group": "Im-3m", "property": "surface energy and band edges", "of": {"face": "(1 0 0)", "terminations": ["O, with Ba4O2 at 0.19 Å beneath it as cut", "NaSb3O8, with O at 1.89 Å beneath it as cut"]}, "method": {"name": "r²SCAN on a slab", "program": "dft"}, "notes": ["The cut breaks 23.2 Ba–O (2.93 to 2.94 Å), 4.4 Sb–O (1.89 to 2.08 Å) and 1.5 Na–O (2.26 Å) bonds per nm², for the two new faces together.", "The slab's two sides differ, so its energy and stress are their means, and any pair of numbers is in the order of the terminations.", "The slab is bare and stoichiometric. A learned potential (PET-OMat) chose its cut.", "The values leave out spin–orbit coupling.", "The remaining notes are on the crystal's structure and ground state.", "The gap in r²SCAN is typically 20 to 30% too narrow, by our tests."], "caution": "Some of these results are doubtful; see the notes after them.", "values": {"mean_surface_energy_J_per_m2": null, "ionisation_energy_eV": null, "electron_affinity_eV": null}, "structure": {"cell": {"a": 8.3}, "sites": [["Na", "2a", 0, 0, 0], ["Ba", "8c", 0.25, 0.25, 0.25], ["Sb", "6b", 0, 0.5, 0.5], ["O", "12d", 0.25, 0, 0.5], ["O", "12e", 0.2724, 0, 0]], "relaxed_in": "r²SCAN", "starting_structure": "a measured one from the Crystallography Open Database", "slab": {"atoms": 100, "thickness_A": 20.8, "surface_cell": {"a": 8.3, "b": 8.3, "gamma": 90.0}}}, "ground_state": {"method": "r²SCAN", "program": "dft", "energy_above_hull_meV_per_atom": 0, "magnetic_order": "none"}, "notes_on_the_results": {"notes": ["As cut, the slab has an electric field inside, from a polar cut or from charge that passes between its sides, and it wasn't relaxed. Another termination of this face needn't have one. Such a field tilts a slab's levels, and makes its energy depend on its thickness. So its figures are unreliable, and none is given as a value."], "on_the_method": {"known_error": "None applies, since it gives no value."}}, "run_times": {"this_property": ["The learned potential PET-OMat, first guess at the structure, which DFT may not use (20 atoms): 10 s on 4 vCPUs (AMD EPYC).", "The learned potential PET-OMat, screening and relaxations of candidate slabs, 4 runs (at most 128 atoms): from 56 s (1 face) to 6.2 min (8 faces) on 16 vCPUs, summing to 11 min.", "r²SCAN relaxation in a fixed cell, 7 runs (cell with vacuum): from 30 s (60 atoms, 4 k-points, 8 steps) to 6.5 min (120 atoms, 15 k-points, 6 steps) on 16 vCPUs (AMD EPYC), summing to 17 min.", "r²SCAN single point, 18 runs: from 22 s (60 atoms, 9 k-points, cell with vacuum) to 8.3 min (120 atoms, 28 k-points, cell with vacuum) on 16 vCPUs (AMD EPYC), summing to 40 min.", "r²SCAN single point, 5 runs: from 8 s (20 atoms, 54 k-points) to 46 s (60 atoms, 4 k-points, cell with vacuum) on 4 vCPUs (AMD EPYC), summing to 1.9 min.", "r²SCAN single point with band energies, 3 runs (cell with vacuum): from 1.8 min (100 atoms, 9 k-points, bands at 16 k-points) to 8.9 min (120 atoms, 28 k-points, bands at 15 k-points) on 16 vCPUs (AMD EPYC), summing to 13 min.", "r²SCAN single point with band energies, 2 runs (20 atoms, bands at 1 k-point): 6 s (3×3×3 k-mesh) and 8 s (32 k-points) on 4 vCPUs (AMD EPYC).", "HSE06 single point (20 atoms, 32 k-points): 21 s on 16 vCPUs (AMD EPYC).", "HSE06 single point, 2 runs (cell with vacuum): 49 s (60 atoms, 4 k-points) and 9.9 min (80 atoms, 9 k-points) on 16 vCPUs (AMD EPYC).", "Together these used 25 vCPU-hours.", "These runs were for 7 cuts of its faces together."]}}